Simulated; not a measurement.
{"formula": "Co(SO4)F", "space_group": "P-1", "property": "effective masses", "method": {"name": "r²SCAN+U without spin–orbit coupling or phonons, as the bare bands' conductivity masses, averaged over each edge's carriers at 300 K", "program": "The DFT code and BoltzTraP2 26.3.1"}, "notes": ["A carrier's mass is the harmonic mean over directions.", "The distance to the next band is the least at one k-point, among the states within 0.1 eV of the edge.", "The moments are held in their order, which a real crystal may have lost at 300 K. Another order, even of nearly the same energy, can halve or double a heavy mass.", "These masses can depend strongly on the U, and with the same U two codes differed by a quarter in one of our tests. Real carriers in such a crystal may hop as small polarons, which are left out.", "The remaining notes are on the crystal's structure and ground state.", "In our tests on oxides, the gap in r²SCAN with a U missed measured ones by 0.5 eV on average, and was about as often too wide as too narrow.", "r²SCAN+U can choose the wrong magnetic order, or give one to a crystal that really has none."], "caution": "Some of these results are doubtful; see the notes after them.", "structure": {"cell": {"a": 5.144, "b": 5.161, "c": 7.474, "alpha": 66.29, "beta": 67.67, "gamma": 81.61}, "sites": [["Co", "1a", 0, 0, 0], ["Co", "1g", 0, 0.5, 0.5], ["S", "2i", 0.3328, 0.0806, 0.2503], ["O", "2i", 0.2647, 0.2184, 0.4002], ["O", "2i", 0.1299, 0.1756, 0.1382], ["O", "2i", 0.3814, 0.8361, 0.9018], ["O", "2i", 0.3176, 0.7691, 0.3615], ["F", "2i", 0.0823, 0.3375, 0.749]], "relaxed_in": "r²SCAN+U (U = 2.3 eV on Co)", "starting_structure": "a calculated one from the Open Quantum Materials Database"}, "values": {"electron_mass_mₑ": 7.7, "electron_masses_by_direction_mₑ": {"at 19° from c": 5.1, "at 16° from [11−1]": 7.8, "at 18° from [1−10]": 15}, "electron_density_of_states_mass_mₑ": 5.4, "effective_density_of_conduction_states_at_300_K_per_cm3": 3.1e+20, "distance_to_the_next_conduction_band_of_its_spin_eV": 0.07, "hole_mass_mₑ": 4.4, "hole_masses_by_direction_mₑ": {"at 17° from [10−1]": 2.6, "at 13° from [110]": 5.1, "at 23° from [01−1]": 8.9}, "hole_density_of_states_mass_mₑ": 3.8, "effective_density_of_valence_states_at_300_K_per_cm3": 1.9e+20, "distance_to_the_next_valence_band_of_its_spin_eV": 0.09}, "ground_state": {"method": "r²SCAN+U", "program": "dft", "energy_above_hull_meV_per_atom": 32, "magnetic_order": "antiferromagnetic", "kind_of_order_is_decided_in_this_method": false}, "notes_on_the_results": {"notes": ["The gap of these bands, 1.30 eV, is well under HSE06's, 2.64, but HSE06 can overstate the gaps of such compounds, so either may be the nearer.", "The magnetic cell is twice as large as the crystal's primitive cell. That folds the bands, so the next band can be the same one, brought from another wavevector.", "The remaining notes are on the crystal's structure and ground state.", "The crystal's relaxation moved far from the starting structure.", "The crystal's structure is within 0.1 Å of space group C2/c."], "on_the_method": {"known_error": "We have no test on magnets or on bands as narrow as its electrons' and holes', whose masses depend strongly on the functional and the U, and whose real carriers often hop as small polarons."}}, "run_times": {"this_property": ["r²SCAN+U single point with band energies, 5 runs (28 atoms, 120 k-points, spin-polarised): from 21 s (bands at 20 k-points) to 70 s (bands at 320 k-points) on 16 vCPUs (AMD EPYC), summing to 4.3 min.", "BoltzTraP2, band interpolation and Boltzmann transport (28 atoms, 22 bands, 371 irreducible k-points): 10 s on 4 vCPUs (AMD EPYC).", "Together these used 69 vCPU-minutes."]}}